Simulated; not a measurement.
{"material": "amorphous Sm₀.₇B₀.₃O₁.₅ on Si", "family": "amorphous insulators on silicon, germanium and other cubic channels", "design": {"channel": "Si", "host": "Sm", "guest": "B", "share": 0.3, "nitrogen": 0}, "what": "one periodic stack of amorphous Sm₀.₇B₀.₃O₁.₅ and Si(001), with two interfaces", "formula": "Sm32B14O85Si88", "method": "A stack is periodic, with two abrupt interfaces on Si(001), and has no native oxide, interlayer, hydrogen or fixed charge. The insulator has just enough extra anions to take the electrons of the faces' cut bonds. The insulator was melted and quenched between the faces by the learned potential PET-MAD, with every mass set to 25 u, under restraints that keep the channel whole, its back bonds free of anions, the anions apart and the film unpolarised. Then r²SCAN relaxed it for up to about eight steps at one k-point, with the channel's inner planes held, and lined up the two sides by the potentials at their atoms. The insulator's edges are medians over 6 cells of the glass alone, which PET-MAD quenched and r²SCAN relaxed. They are from PBE0 with 1/ε∞ of exact exchange, in one snapshot of PET-MAD's zero-point and 300 K vibrations. The channel's edges are HSE06's at r²SCAN's lattice, with the valence edge raised as spin–orbit coupling raises r²SCAN's. The code is our DFT code, but for the channel's lattice and spin–orbit shift and the glass's ε∞, which are VASP's.", "check_against_measurements": {"summary": "This method failed its check, against internal photoemission from one group on 12 channels and photoemission from seven groups on silicon. Between channels, a change in the insulator's conduction edge over the channel's valence edge was 0.68 eV off (root mean square), where 0.5 was allowed and predicting no change gives 0.70. A change of insulator was 0.69 eV off for electrons, against 0.64, and 0.87 for holes, against 0.92. Without silica, both were about twice as far off as predicting no change. Against internal photoemission, the conduction edges of insulators other than silica lay 0.5 eV too low on silicon, on average, and 0.5 eV too high on germanium. Barriers for holes were 0.7 eV too high on average, and Al₂O₃'s and HfO₂'s on silicon 0.9 to 2.3 eV too high. Nine of the alloy channels weren't compared, SiGe among them. The channel's gap, which the barrier for electrons subtracts, is unchecked, as are the density, the permittivity and the bonds.", "properties": {}}, "known_limit": "Where our DFT code holds a lanthanide's 4f shell in the core, it uses pslibrary's PAW files with an added f projector. That projector was set by agreement with VASP, so a repeat in VASP isn't wholly independent.", "caveats": ["The potential feels no long-range field, and it sets where the ions near the interface end up, and so the interface's dipole. Melting eight pairs again in r²SCAN moved their mean barriers by up to 0.7 eV, and the standard errors leave that out.", "A stack has a gap if r²SCAN gives it over 0.3 eV at its one k-point. The others are averaged in, and the mean is unsound if they are the majority.", "The learned potential treated Sm as Y. DFT has Sm with its 4f shell in the core, so the edges leave out any 4f levels.", "By our own rule, a cell is partly crystallised if its cations' strongest Bragg peak is over half a perfect crystal's. Glassy ones have 0.15 to 0.4 of it, and some lie between.", "The hybrid's gaps of these glasses can miss those of real films by about 2 eV either way. Silica's is 9.9 eV against a measured 8.9 (Afanas'ev and Stesmans, 2000)."], "this_stack": {"electron_barrier_ev": 2.203, "hole_barrier_ev": 2.803, "r2scan_gap_at_one_k_point_ev": 1.147}, "mean_of_all_stacks": {"electron_barrier_ev": 2.114, "hole_barrier_ev": 2.889, "percent_with_a_gap": 100.0}, "partly_crystallised": false, "strongest_bragg_peak_of_the_cations": 0.272, "mean_atom_of_the_channel_faces": {"bonds_to_insulator_anions": 2.0, "bonds_to_insulator_cations": 0.0, "bonds_along_the_face": 0.0, "share_with_under_four_bonds": 0.0}, "largest_force_left_ev_angstrom": 0.111, "quench_ps": 13.8, "structure_from_learned_potential": {"lattice_angstrom": [[10.88, 0.0, 0.0], [0.0, 10.88, 0.0], [0.0, 0.0, 30.655]], "sites_fractional": [["Si", 0.023, 0.0194, 0.4456], ["Si", 0.2254, 0.2389, 0.4482], ["Si", 0.9794, 0.4906, 0.443], ["Si", 0.277, 0.7676, 0.4486], ["Si", 0.484, 0.9765, 0.4468], ["Si", 0.7838, 0.2701, 0.4457], ["Si", 0.523, 0.5178, 0.4441], ["Si", 0.7221, 0.7301, 0.4422], ["Si", 0.1228, 0.3773, 0.4], ["Si", 0.3749, 0.1279, 0.4053], ["Si", 0.1312, 0.873, 0.4031], ["Si", 0.3782, 0.6261, 0.401], ["Si", 0.6301, 0.3702, 0.4022], ["Si", 0.8816, 0.1255, 0.4], ["Si", 0.6205, 0.8756, 0.3989], ["Si", 0.8705, 0.6277, 0.3987], ["Si", 0.0023, 0.2509, 0.3545], ["Si", 0.2521, 0.0022, 0.3573], ["Si", 0.0017, 0.7529, 0.3568], ["Si", 0.2513, 0.501, 0.3563], ["Si", 0.4994, 0.2492, 0.3578], ["Si", 0.7514, 0.0009, 0.3563], ["Si", 0.4987, 0.7498, 0.3544], ["Si", 0.7481, 0.4986, 0.3551], ["Si", 0.125, 0.125, 0.3105], ["Si", 0.375, 0.375, 0.3105], ["Si", 0.125, 0.625, 0.3105], ["Si", 0.375, 0.875, 0.3105], ["Si", 0.625, 0.125, 0.3105], ["Si", 0.875, 0.375, 0.3105], ["Si", 0.625, 0.625, 0.3105], ["Si", 0.875, 0.875, 0.3105], ["Si", 0.0, 0.0, 0.2662], ["Si", 0.25, 0.25, 0.2662], ["Si", 0.0, 0.5, 0.2662], ["Si", 0.25, 0.75, 0.2662], ["Si", 0.5, 0.0, 0.2662], ["Si", 0.75, 0.25, 0.2662], ["Si", 0.5, 0.5, 0.2662], ["Si", 0.75, 0.75, 0.2662], ["Si", 0.125, 0.375, 0.2218], ["Si", 0.375, 0.125, 0.2218], ["Si", 0.125, 0.875, 0.2218], ["Si", 0.375, 0.625, 0.2218], ["Si", 0.625, 0.375, 0.2218], ["Si", 0.875, 0.125, 0.2218], ["Si", 0.625, 0.875, 0.2218], ["Si", 0.875, 0.625, 0.2218], ["Si", 0.0, 0.25, 0.1775], ["Si", 0.25, 0.0, 0.1775], ["Si", 0.0, 0.75, 0.1775], ["Si", 0.25, 0.5, 0.1775], ["Si", 0.5, 0.25, 0.1775], ["Si", 0.75, 0.0, 0.1775], ["Si", 0.5, 0.75, 0.1775], ["Si", 0.75, 0.5, 0.1775], ["Si", 0.125, 0.125, 0.1331], ["Si", 0.375, 0.375, 0.1331], ["Si", 0.125, 0.625, 0.1331], ["Si", 0.375, 0.875, 0.1331], ["Si", 0.625, 0.125, 0.1331], ["Si", 0.875, 0.375, 0.1331], ["Si", 0.625, 0.625, 0.1331], ["Si", 0.875, 0.875, 0.1331], ["Si", 0.0018, 0.9974, 0.0876], ["Si", 0.2492, 0.2564, 0.0865], ["Si", 0.0027, 0.4985, 0.0847], ["Si", 0.2497, 0.7521, 0.0908], ["Si", 0.4945, 0.005, 0.0888], ["Si", 0.7601, 0.246, 0.0887], ["Si", 0.5036, 0.4953, 0.09], ["Si", 0.7528, 0.7533, 0.0876], ["Si", 0.1294, 0.3751, 0.0363], ["Si", 0.3838, 0.1405, 0.0424], ["Si", 0.1399, 0.8821, 0.0443], ["Si", 0.3715, 0.6216, 0.0501], ["Si", 0.6447, 0.3821, 0.0469], ["Si", 0.8853, 0.1249, 0.0412], ["Si", 0.6185, 0.8799, 0.0458], ["Si", 0.8903, 0.6417, 0.0408], ["Si", 0.0276, 0.2227, 0.9904], ["Si", 0.2476, 0.0255, 0.9998], ["Si", 0.0483, 0.7452, 0.9947], ["Si", 0.2474, 0.5279, 0.997], ["Si", 0.5392, 0.2485, 0.0018], ["Si", 0.7278, 0.0213, 0.0036], ["Si", 0.5064, 0.7296, 0.0068], ["Si", 0.7408, 0.534, 0.0016], ["O", 0.4378, 0.7708, 0.6475], ["O", 0.998, 0.2158, 0.6643], ["B", 0.9607, 0.2441, 0.8967], ["Sm", 0.8149, 0.4485, 0.8506], ["O", 0.9051, 0.7902, 0.5578], ["O", 0.4845, 0.1365, 0.6523], ["B", 0.3961, 0.4062, 0.7497], ["O", 0.7511, 0.6675, 0.6244], ["O", 0.6192, 0.0102, 0.9091], ["O", 0.5197, 0.3192, 0.9562], ["O", 0.6533, 0.5515, 0.8182], ["O", 0.0428, 0.3589, 0.5425], ["B", 0.3429, 0.448, 0.6783], ["Sm", 0.9026, 0.0406, 0.8345], ["O", 0.9979, 0.3891, 0.6185], ["O", 0.4861, 0.4863, 0.7602], ["O", 0.9349, 0.9351, 0.6845], ["O", 0.9779, 0.9799, 0.4944], ["Sm", 0.7996, 0.9532, 0.5307], ["O", 0.7781, 0.1293, 0.7071], ["Sm", 0.6143, 0.2456, 0.6878], ["Sm", 0.1317, 0.2861, 0.8231], ["O", 0.6679, 0.7132, 0.74], ["O", 0.1537, 0.627, 0.828], ["Sm", 0.4538, 0.8812, 0.9049], ["O", 0.8264, 0.8646, 0.7934], ["Sm", 0.2733, 0.8771, 0.812], ["O", 0.1546, 0.9734, 0.5706], ["O", 0.7849, 0.3224, 0.784], ["O", 0.7035, 0.8837, 0.6482], ["Sm", 0.1036, 0.8491, 0.694], ["O", 0.8919, 0.5498, 0.7834], ["B", 0.0498, 0.2753, 0.6297], ["Sm", 0.9431, 0.2379, 0.7336], ["O", 0.1224, 0.1291, 0.462], ["O", 0.7445, 0.2695, 0.6287], ["O", 0.6338, 0.0771, 0.5604], ["O", 0.4101, 0.5532, 0.8716], ["O", 0.5601, 0.0151, 0.4912], ["Sm", 0.081, 0.1502, 0.5407], ["O", 0.6146, 0.6226, 0.9975], ["O", 0.3031, 0.9642, 0.9566], ["Sm", 0.7646, 0.6495, 0.5477], ["O", 0.6626, 0.8143, 0.5767], ["O", 0.6296, 0.4022, 0.8819], ["O", 0.3007, 0.2751, 0.8617], ["O", 0.893, 0.4575, 0.7132], ["B", 0.5349, 0.0289, 0.5362], ["Sm", 0.667, 0.7487, 0.8289], ["O", 0.3223, 0.0534, 0.8732], ["O", 0.7712, 0.5271, 0.9497], ["O", 0.4984, 0.8771, 0.8311], ["O", 0.0106, 0.8059, 0.9481], ["O", 0.8779, 0.3846, 0.457], ["O", 0.2762, 0.9965, 0.6373], ["O", 0.1595, 0.6014, 0.5735], ["O", 0.7237, 0.1148, 0.8031], ["O", 0.323, 0.5057, 0.9527], ["B", 0.3675, 0.1697, 0.8639], ["O", 0.0703, 0.9027, 0.8406], ["O", 0.8645, 0.6508, 0.8631], ["O", 0.1301, 0.1106, 0.98], ["O", 0.1417, 0.631, 0.9801], ["Sm", 0.0964, 0.7781, 0.5483], ["O", 0.3067, 0.3871, 0.78], ["O", 0.6139, 0.4603, 0.5466], ["O", 0.8574, 0.4631, 0.5685], ["O", 0.012, 0.1563, 0.7906], ["Sm", 0.2163, 0.5847, 0.762], ["Sm", 0.2955, 0.1947, 0.6574], ["Sm", 0.4973, 0.9518, 0.6216], ["O", 0.2117, 0.1561, 0.7199], ["O", 0.7639, 0.7866, 0.4885], ["Sm", 0.5245, 0.0489, 0.7918], ["O", 0.0377, 0.1373, 0.8833], ["Sm", 0.8034, 0.4696, 0.6452], ["O", 0.0679, 0.7058, 0.7408], ["O", 0.5869, 0.2443, 0.7647], ["O", 0.3364, 0.743, 0.7646], ["O", 0.6277, 0.723, 0.9001], ["O", 0.1428, 0.2226, 0.6073], ["O", 0.7512, 0.2066, 0.4913], ["O", 0.559, 0.9411, 0.7325], ["O", 0.3198, 0.5656, 0.6925], ["O", 0.39, 0.3566, 0.707], ["O", 0.04, 0.5575, 0.4841], ["Sm", 0.7583, 0.9009, 0.725], ["O", 0.998, 0.3562, 0.8709], ["B", 0.972, 0.4087, 0.5732], ["Sm", 0.2111, 0.496, 0.5177], ["O", 0.6285, 0.6186, 0.4598], ["B", 0.9519, 0.4812, 0.7527], ["B", 0.7084, 0.7871, 0.6182], ["O", 0.8034, 0.9093, 0.8851], ["Sm", 0.4814, 0.7541, 0.7173], ["O", 0.4573, 0.4743, 0.49], ["B", 0.237, 0.0645, 0.7484], ["Sm", 0.6383, 0.2172, 0.9068], ["Sm", 0.4813, 0.4114, 0.831], ["B", 0.4968, 0.4907, 0.5344], ["O", 0.3247, 0.0716, 0.7816], ["O", 0.1785, 0.9519, 0.7473], ["O", 0.0555, 0.4134, 0.7625], ["O", 0.7729, 0.9441, 0.9595], ["Sm", 0.8548, 0.0796, 0.6416], ["O", 0.3168, 0.4107, 0.638], ["O", 0.4482, 0.7444, 0.9591], ["Sm", 0.1446, 0.9719, 0.905], ["O", 0.8304, 0.2166, 0.8853], ["O", 0.434, 0.9884, 0.5558], ["Sm", 0.316, 0.624, 0.617], ["Sm", 0.6966, 0.5174, 0.7495], ["B", 0.7015, 0.2267, 0.7839], ["Sm", 0.9815, 0.7329, 0.8091], ["O", 0.1733, 0.8102, 0.6207], ["O", 0.3791, 0.875, 0.4596], ["Sm", 0.2361, 0.6161, 0.8927], ["O", 0.8936, 0.1145, 0.5698], ["O", 0.231, 0.7114, 0.4943], ["Sm", 0.7214, 0.2719, 0.5573], ["O", 0.9709, 0.2679, 0.9452], ["O", 0.4938, 0.1855, 0.8541], ["O", 0.274, 0.8076, 0.8842], ["O", 0.2486, 0.2954, 0.496], ["O", 0.4062, 0.5376, 0.5598], ["B", 0.2049, 0.9318, 0.6091], ["Sm", 0.8219, 0.7234, 0.9241], ["Sm", 0.5357, 0.5422, 0.9269], ["O", 0.6401, 0.1373, 0.9859], ["O", 0.6487, 0.4415, 0.6857], ["B", 0.7302, 0.9588, 0.916]]}, "structure_after_r2scan": {"lattice_angstrom": [[10.88, 0.0, 0.0], [0.0, 10.88, 0.0], [0.0, 0.0, 30.655]], "sites_fractional": [["Si", 0.0205, 0.0107, 0.4403], ["Si", 0.2239, 0.2316, 0.4449], ["Si", 0.9637, 0.4915, 0.4434], ["Si", 0.2751, 0.7616, 0.4439], ["Si", 0.4779, 0.9705, 0.4439], ["Si", 0.7797, 0.2615, 0.4417], ["Si", 0.5204, 0.5155, 0.4399], ["Si", 0.7169, 0.7262, 0.4364], ["Si", 0.1194, 0.3802, 0.402], ["Si", 0.3738, 0.1248, 0.4033], ["Si", 0.1297, 0.8665, 0.3998], ["Si", 0.3777, 0.6234, 0.3976], ["Si", 0.6271, 0.3656, 0.4005], ["Si", 0.8807, 0.1215, 0.3968], ["Si", 0.6159, 0.8749, 0.3962], ["Si", 0.8658, 0.6236, 0.3955], ["Si", 0.0028, 0.2521, 0.3542], ["Si", 0.2506, 0.9997, 0.3559], ["Si", 0.9992, 0.7489, 0.3549], ["Si", 0.2477, 0.4984, 0.3556], ["Si", 0.4975, 0.2466, 0.3562], ["Si", 0.7489, 0.9994, 0.3546], ["Si", 0.4968, 0.7482, 0.3523], ["Si", 0.7444, 0.4941, 0.3535], ["Si", 0.125, 0.125, 0.3105], ["Si", 0.375, 0.375, 0.3105], ["Si", 0.125, 0.625, 0.3105], ["Si", 0.375, 0.875, 0.3105], ["Si", 0.625, 0.125, 0.3105], ["Si", 0.875, 0.375, 0.3105], ["Si", 0.625, 0.625, 0.3105], ["Si", 0.875, 0.875, 0.3105], ["Si", 0.0, 0.0, 0.2662], ["Si", 0.25, 0.25, 0.2662], ["Si", 0.0, 0.5, 0.2662], ["Si", 0.25, 0.75, 0.2662], ["Si", 0.5, 0.0, 0.2662], ["Si", 0.75, 0.25, 0.2662], ["Si", 0.5, 0.5, 0.2662], ["Si", 0.75, 0.75, 0.2662], ["Si", 0.125, 0.375, 0.2218], ["Si", 0.375, 0.125, 0.2218], ["Si", 0.125, 0.875, 0.2218], ["Si", 0.375, 0.625, 0.2218], ["Si", 0.625, 0.375, 0.2218], ["Si", 0.875, 0.125, 0.2218], ["Si", 0.625, 0.875, 0.2218], ["Si", 0.875, 0.625, 0.2218], ["Si", 0.0, 0.25, 0.1775], ["Si", 0.25, 0.0, 0.1775], ["Si", 0.0, 0.75, 0.1775], ["Si", 0.25, 0.5, 0.1775], ["Si", 0.5, 0.25, 0.1775], ["Si", 0.75, 0.0, 0.1775], ["Si", 0.5, 0.75, 0.1775], ["Si", 0.75, 0.5, 0.1775], ["Si", 0.125, 0.125, 0.1331], ["Si", 0.375, 0.375, 0.1331], ["Si", 0.125, 0.625, 0.1331], ["Si", 0.375, 0.875, 0.1331], ["Si", 0.625, 0.125, 0.1331], ["Si", 0.875, 0.375, 0.1331], ["Si", 0.625, 0.625, 0.1331], ["Si", 0.875, 0.875, 0.1331], ["Si", 0.0008, 0.9974, 0.0882], ["Si", 0.247, 0.2563, 0.0878], ["Si", 0.0011, 0.4984, 0.0858], ["Si", 0.2498, 0.7513, 0.0912], ["Si", 0.494, 0.0045, 0.0899], ["Si", 0.7592, 0.2455, 0.0893], ["Si", 0.5029, 0.4951, 0.0912], ["Si", 0.7516, 0.7525, 0.0879], ["Si", 0.124, 0.3723, 0.0382], ["Si", 0.3791, 0.1378, 0.0447], ["Si", 0.1367, 0.8797, 0.0452], ["Si", 0.37, 0.6176, 0.0513], ["Si", 0.6401, 0.3798, 0.0485], ["Si", 0.8817, 0.1234, 0.0419], ["Si", 0.6154, 0.878, 0.0468], ["Si", 0.886, 0.6374, 0.0414], ["Si", 0.023, 0.2211, 0.9923], ["Si", 0.2435, 0.0246, 0.002], ["Si", 0.0418, 0.7418, 0.9972], ["Si", 0.2398, 0.5238, 0.0], ["Si", 0.5319, 0.2457, 0.0052], ["Si", 0.7233, 0.02, 0.0053], ["Si", 0.5047, 0.7261, 0.0088], ["Si", 0.736, 0.5267, 0.0028], ["O", 0.4225, 0.7612, 0.6421], ["O", 0.9973, 0.207, 0.6559], ["B", 0.9573, 0.2472, 0.8984], ["Sm", 0.8043, 0.4377, 0.8522], ["O", 0.8818, 0.7999, 0.5556], ["O", 0.4591, 0.128, 0.6505], ["B", 0.3783, 0.3978, 0.7486], ["O", 0.7357, 0.669, 0.6186], ["O", 0.6115, 0.0011, 0.9095], ["O", 0.5061, 0.3152, 0.9597], ["O", 0.6324, 0.5417, 0.8182], ["O", 0.026, 0.3544, 0.5349], ["B", 0.331, 0.4365, 0.6756], ["Sm", 0.884, 0.0394, 0.8359], ["O", 0.9877, 0.3842, 0.6116], ["O", 0.453, 0.4943, 0.7579], ["O", 0.9295, 0.9293, 0.6822], ["O", 0.9775, 0.9711, 0.4893], ["Sm", 0.7808, 0.9629, 0.5216], ["O", 0.7668, 0.1229, 0.7029], ["Sm", 0.5979, 0.2407, 0.6834], ["Sm", 0.1261, 0.2714, 0.8241], ["O", 0.659, 0.7046, 0.7399], ["O", 0.1529, 0.6431, 0.8249], ["Sm", 0.4406, 0.8739, 0.9071], ["O", 0.8074, 0.8647, 0.7936], ["Sm", 0.2504, 0.8616, 0.8137], ["O", 0.139, 0.9631, 0.5689], ["O", 0.7755, 0.3137, 0.7858], ["O", 0.6923, 0.8846, 0.6416], ["Sm", 0.1029, 0.8376, 0.6935], ["O", 0.877, 0.5379, 0.7833], ["B", 0.0426, 0.2714, 0.6214], ["Sm", 0.946, 0.2226, 0.7287], ["O", 0.1197, 0.1212, 0.4543], ["O", 0.7327, 0.2669, 0.6252], ["O", 0.6151, 0.0803, 0.5577], ["O", 0.3886, 0.5503, 0.8726], ["O", 0.5541, 0.0074, 0.4888], ["Sm", 0.0797, 0.1429, 0.5339], ["O", 0.6197, 0.6283, 0.9969], ["O", 0.3008, 0.9661, 0.9586], ["Sm", 0.7475, 0.6467, 0.5398], ["O", 0.6372, 0.8122, 0.5715], ["O", 0.6128, 0.397, 0.8832], ["O", 0.2954, 0.2708, 0.8665], ["O", 0.879, 0.4444, 0.7125], ["B", 0.5188, 0.0323, 0.5327], ["Sm", 0.6502, 0.7426, 0.8285], ["O", 0.308, 0.0472, 0.873], ["O", 0.7616, 0.5071, 0.951], ["O", 0.4743, 0.866, 0.8287], ["O", 0.0038, 0.7999, 0.9501], ["O", 0.8667, 0.3798, 0.4562], ["O", 0.2434, 0.9795, 0.6393], ["O", 0.137, 0.5877, 0.568], ["O", 0.7019, 0.1084, 0.7999], ["O", 0.3084, 0.4947, 0.9549], ["B", 0.3578, 0.1623, 0.8663], ["O", 0.0504, 0.8979, 0.8438], ["O", 0.8526, 0.6439, 0.8642], ["O", 0.1248, 0.1085, 0.982], ["O", 0.1351, 0.6273, 0.9829], ["Sm", 0.074, 0.7705, 0.5408], ["O", 0.2935, 0.3666, 0.7792], ["O", 0.5995, 0.4589, 0.5408], ["O", 0.8462, 0.4624, 0.5631], ["O", 0.999, 0.1458, 0.7908], ["Sm", 0.2015, 0.573, 0.7589], ["Sm", 0.2657, 0.1832, 0.6577], ["Sm", 0.4813, 0.9458, 0.6165], ["O", 0.1643, 0.1492, 0.722], ["O", 0.7642, 0.7859, 0.4812], ["Sm", 0.4987, 0.0432, 0.7892], ["O", 0.0302, 0.1406, 0.8837], ["Sm", 0.7932, 0.4727, 0.6423], ["O", 0.0426, 0.6867, 0.737], ["O", 0.5744, 0.2546, 0.7636], ["O", 0.3011, 0.7525, 0.7526], ["O", 0.612, 0.7183, 0.9014], ["O", 0.1397, 0.2257, 0.5992], ["O", 0.7464, 0.1862, 0.4854], ["O", 0.5399, 0.9341, 0.7283], ["O", 0.3037, 0.5543, 0.6882], ["O", 0.3743, 0.3473, 0.7061], ["O", 0.0065, 0.5689, 0.4854], ["Sm", 0.7472, 0.8978, 0.723], ["O", 0.9978, 0.3598, 0.8738], ["B", 0.9605, 0.4071, 0.5666], ["Sm", 0.1981, 0.4862, 0.5109], ["O", 0.6248, 0.6162, 0.4574], ["B", 0.9372, 0.4706, 0.7523], ["B", 0.6919, 0.787, 0.6118], ["O", 0.7942, 0.8987, 0.887], ["Sm", 0.4672, 0.7372, 0.7126], ["O", 0.4459, 0.4705, 0.4839], ["B", 0.1952, 0.0604, 0.752], ["Sm", 0.6295, 0.2113, 0.91], ["Sm", 0.4645, 0.4027, 0.8313], ["B", 0.4817, 0.4835, 0.5286], ["O", 0.2913, 0.0736, 0.7815], ["O", 0.1373, 0.9485, 0.753], ["O", 0.0431, 0.4062, 0.7619], ["O", 0.7684, 0.9463, 0.9606], ["Sm", 0.8432, 0.0648, 0.6352], ["O", 0.308, 0.396, 0.6354], ["O", 0.4361, 0.7364, 0.9627], ["Sm", 0.1258, 0.9659, 0.9098], ["O", 0.8254, 0.2229, 0.8862], ["O", 0.4122, 0.0, 0.55], ["Sm", 0.2983, 0.6117, 0.6125], ["Sm", 0.6796, 0.5012, 0.7488], ["B", 0.6871, 0.2244, 0.7832], ["Sm", 0.9632, 0.7289, 0.8072], ["O", 0.1555, 0.7928, 0.6159], ["O", 0.3742, 0.8692, 0.4577], ["Sm", 0.2082, 0.6063, 0.8954], ["O", 0.8826, 0.1183, 0.5633], ["O", 0.2225, 0.6988, 0.4876], ["Sm", 0.7147, 0.2735, 0.5521], ["O", 0.9668, 0.2664, 0.9469], ["O", 0.4832, 0.1745, 0.8551], ["O", 0.2529, 0.8006, 0.8888], ["O", 0.2439, 0.2767, 0.4945], ["O", 0.3881, 0.5223, 0.554], ["B", 0.1817, 0.9163, 0.6075], ["Sm", 0.8079, 0.7131, 0.9283], ["Sm", 0.5154, 0.5316, 0.9306], ["O", 0.6323, 0.1347, 0.9883], ["O", 0.6264, 0.4445, 0.6802], ["B", 0.7222, 0.9514, 0.9175]]}, "definitions": "The barrier for holes is the channel's valence edge less the insulator's, and that for electrons is the insulator's conduction edge less the channel's. By our own rule, the glass's valence edge passes over one filled level for every 20 anions, which in oxides usually puts it 0.2 to 0.7 eV under the highest, and with nitrogen can put it further. Its conduction edge passes over up to as many empty levels that are spread over fewer than ten atoms.", "run_times": ["r²SCAN and HSE06 on the channel's crystal in our DFT code (8 atoms): 26 s on 16 vCPUs (Intel Xeon).", "melt, quench and vibrations of the glass with PET-MAD, 6 runs (100 atoms): 1,105 to 3,260 s each on 4 vCPUs (AMD EPYC, Intel Xeon).", "r²SCAN relaxation of the glass in our DFT code, 6 runs (100 atoms): 294 to 645 s each on 16 vCPUs (AMD EPYC, Intel Xeon).", "levels of the glass in our DFT code, once with HSE06 and twice with dielectric-dependent PBE0, 6 runs (100 atoms): 169 to 279 s each on 16 vCPUs (AMD EPYC, Intel Xeon).", "melt and quench of the insulator on the channel with PET-MAD, 10 runs (219 atoms): 625 to 1,197 s each on 16 vCPUs (AMD EPYC, Intel Xeon).", "r²SCAN relaxation of the stack in our DFT code, 10 runs (219 atoms): 126 to 310 s each on 16 vCPUs (AMD EPYC, Intel Xeon)."]}